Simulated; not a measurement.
{"formula": "Mn2Fe2Ni2GaAl", "space_group": "P-4m2", "property": "magnetic moments under pressure", "method": {"name": "r²SCAN, from cells of slightly less and more volume with the shape and atoms relaxed, at 0 K", "program": "dft", "known_error": "In our tests of r²SCAN on three strongly magnetic metals, the net moment's fall with pressure was within 12% of the measured one in two of them, but three times too small in YFe₂, and in 29 crystals whose d ln m/d ln V was 1 or more, another meta-GGA found no magnetic order in half, and typically differed by a factor of two in the rest."}, "notes": ["The remaining notes are on the crystal's structure and ground state.", "r²SCAN puts the magnetic metals Cr, Fe and Co too low in energy beside many of their compounds, so one that has been made can seem unstable, most of all where that element is among its competing phases.", "A non-collinear magnetic order, of which none was calculated, may be lower.", "r²SCAN can give a metal moments that are too large, or that the real one lacks, and can choose the wrong order."], "caution": "The crystal's structure or ground state is in some doubt; see the notes after the results.", "values": {"log_moment_slope_with_log_volume": 1.02, "hydrostatic_bulk_modulus_GPa": 151}, "structure": {"cell": {"a": 4.068, "c": 5.806}, "sites": [["Mn", "1a", 0, 0, 0], ["Mn", "1c", 0.5, 0.5, 0.5], ["Fe", "2g", 0, 0.5, 0.2496], ["Ni", "2g", 0, 0.5, 0.7484], ["Ga", "1b", 0.5, 0.5, 0], ["Al", "1d", 0, 0, 0.5]], "relaxed_in": "r²SCAN", "starting_structure": "a calculated one from the Open Quantum Materials Database"}, "ground_state": {"method": "r²SCAN", "program": "dft", "energy_above_hull_meV_per_atom": 112, "magnetic_order": "ferrimagnetic"}, "notes_on_the_results": {"notes": ["With 2% less and more volume (steps of 0.02 in ln V), and the shape and atoms relaxed, in the same magnetic order, the pressure changes by +3.19 and −2.84 GPa, which is a bulk modulus of 151 GPa. Each 1% of volume changes a by 0.34% and c by 0.33%.", "The integral of the spin density's size, which is 1.55 μB per atom, changes by −1.96% when squeezed and by +2.12% when stretched, so d ln m/d ln V is 1.02. The net moment changes by −0.072 and +0.099 μB per formula unit.", "The remaining notes are on the crystal's structure and ground state.", "In its magnetic order, a distortion shifts atoms by up to 0.05 Å, which is averaged out in the structure that is given."]}, "run_times": {"this_property": ["r²SCAN relaxation in a fixed cell, 8 runs (8 atoms, 864 k-points, spin-polarised): from 29 s (1 step) to 2.6 min (4 steps) on 16 vCPUs (Intel Xeon), summing to 11 min."]}}